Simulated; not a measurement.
{"formula": "Sm3Sb5O12", "space_group": "I-43m", "property": "dielectric response", "method": {"name": "r²SCAN perturbation theory, at 0 K", "program": "our DFT code", "known_error": "In our tests against measurements, in r²SCAN, electronic permittivities of main-group and closed-shell compounds were typically 4% too high (65 crystals), and static ones under 20 were 4% off (85, mostly measured at room temperature); in oxides with 4f in the core, three electronic ones were within 7% and four static ones under 30 were 1 to 22% off."}, "notes": ["The indices and the reflectance, at normal incidence, hold well below the gap and above the vibrations, and the polarisability is by Clausius and Mossotti's relation.", "Tensors have x along a and y in the plane of a and b, and a Born tensor is that of the atom at its site's listed position, with a row for each direction of the field. An element's sites are numbered in the structure's order.", "The listed frequencies are harmonic, at Γ and transverse, with each degenerate set given once. Stability away from Γ wasn't calculated.", "The static permittivity is for a cell that keeps its shape, so it leaves out any part from a piezoelectric strain.", "The values leave out spin–orbit coupling.", "The remaining notes are on the crystal's structure and ground state.", "Sm is calculated as trivalent, with its 4f electrons held in the core, so their moment and levels are left out. Its PAW file is pslibrary's, regenerated with an added f projector that was set by agreement with VASP.", "Sm's empty 4f level may really lie below the conduction band, and narrow the gap.", "The gap in r²SCAN is usually too narrow, unless a real 4f level lies inside it.", "The ground state's values with spin–orbit coupling are our DFT code's without it, plus the changes that VASP finds in r²SCAN, since our DFT code can't add it with our PAW files that hold 4f electrons in the core."], "values": {"static_permittivity": 18.9, "electronic_permittivity": 4.58, "ionic_permittivity": 14.3, "refractive_index": 2.14, "principal_refractive_indices": [2.14, 2.14, 2.14], "birefringence": 0.0, "reflectance_below_the_gap": 0.132, "electronic_polarisability_Å3_per_formula_unit": 42.5, "static_permittivity_tensor": [[18.9, 0, 0], [0, 18.9, 0], [0, 0, 18.9]], "electronic_permittivity_tensor": [[4.58, 0, 0], [0, 4.58, 0], [0, 0, 4.58]], "born_charges_e": [{"site": "Sm", "mean": 4.02, "tensor": [[4.77, 0, 0], [0, 3.65, 0], [0, 0, 3.65]]}, {"site": "Sb1", "mean": 3.68, "tensor": [[3.68, -0.67, -0.67], [-0.67, 3.68, -0.67], [-0.67, -0.67, 3.68]]}, {"site": "Sb2", "mean": 3.48, "tensor": [[2.28, 0, 0], [0, 4.08, -0.59], [0, -0.59, 4.08]]}, {"site": "O1", "mean": -2.51, "tensor": [[-2.6, -0.08, -0.51], [-0.08, -2.6, -0.51], [-0.37, -0.37, -2.33]]}, {"site": "O2", "mean": -2.47, "tensor": [[-2.79, -1.2, 0.06], [-1.2, -2.79, 0.06], [-0.6, -0.6, -1.83]]}], "infrared_active_frequencies_cm-1": [74, 93, 113, 140, 150, 169, 199, 244, 254, 290, 312, 372, 435, 540, 581, 626, 681], "permittivity_that_each_adds": [3.14, 0.29, 0.63, 3.58, 0.15, 1.07, 0.04, 1.86, 0.03, 0.25, 0.54, 0.25, 1.75, 0.26, 0.41, 0.0, 0.06], "other_optical_frequencies_cm-1": [60, 80, 100, 101, 112, 123, 141, 143, 143, 165, 214, 217, 237, 241, 247, 257, 291, 308, 329, 334, 369, 432, 472, 474, 516, 560, 573, 610, 645, 665, 684], "highest_polar_longitudinal_frequency_cm-1": 696}, "structure": {"cell": {"a": 10.941}, "sites": [["Sm", "12d", 0.25, 0.5, 0], ["Sb", "8c", 0.2447, 0.2447, 0.2447], ["Sb", "12e", 0.2811, 0, 0], ["O", "24g", 0.0986, 0.0986, 0.3931], ["O", "24g", 0.1388, 0.1388, 0.6636]], "relaxed_in": "r²SCAN", "starting_structure": "a calculated one from the Materials Project"}, "ground_state": {"method": "r²SCAN", "program": "our DFT code", "energy_above_hull_meV_per_atom": 0, "magnetic_order_without_4f_moments": "none"}, "notes_on_the_results": {"notes": ["Of the 14.3 that the ions add to the mean permittivity, 3.58 comes from the vibration at 140 cm⁻¹ (kinetic energy 42% Sb, 34% O and 25% Sm), 3.14 from that at 74 cm⁻¹ (60% Sb and 32% Sm) and 1.86 from that at 244 cm⁻¹ (59% O, 25% Sm and 16% Sb). The polar vibrations' mean frequency, weighted by what each adds and taken over inverse squares, is 124 cm⁻¹.", "The lowest optical vibration's kinetic energy is 59% Sb and 38% Sm, and the highest one's 93% O."]}, "run_times": {"this_property": ["Our DFT code, r²SCAN DFPT Γ-point phonons, permittivity and Born charges with their ground state (40 atoms, 3×3×3 k-mesh, 4×4×4 k-mesh for the field's response in a reduced basis): 26 min on 16 vCPUs (Intel Xeon)."]}}